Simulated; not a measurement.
{"material": "amorphous SiO₂/largely crystalline HfO₂ with an oxide layer of Mo, at 3.6×10¹⁴ cations/cm²", "family": "thinner and thicker dipole layers between amorphous silica and largely crystalline hafnia", "design": {"dopant": "Mo", "codopant": null, "share": 50, "cations": 4}, "added_cations_1e14_per_cm2": {"Mo": 3.63}, "method": "Learned potentials made this structure. NEP89 quenched the two films, and PET-MAD relaxed them, and then, with every mass set to 25 u, melted the middle of the stack at 5000 K, held it at 3200 K for 4.5 ps, cooled it to 1400 K in 9 ps and then to 100 K, and relaxed it. r²SCAN at 500 eV (PAW, Γ point, dipole correction) then relaxed it for up to 12 steps, towards 0.12 eV/Å. Atoms tagged 0 stayed where the potentials put them, and those tagged 2 moved as one body. The undoped stacks' and crystalline oxides' values were calculated beforehand in the DFT code, with the same PAW files. A threshold shift is the vacuum step of a blank, which is the same stack with a layer of HfO₂, less this stack's. The blank's layer has as many cations as this one. What HSE06 adds to the blank is taken from a blank with eight. No cell was tested for whether bonds still join the silica to the hafnia.", "check_against_measurements": "At this dose the method failed its check. With La, Al and Y, mean shifts from the blank were 0.165 V off, where predicting no shift gives 0.166, though the three came out in the measured order. From the stack with no layer, which wasn't the check's zero, they were 0.05 V off. The measured values were interpolated or scaled from other doses, and the other elements and quantities are unchecked at this one. No measured shift was compared for Mo.", "limits": "There is no silicon channel, gate metal or fixed charge, and the layer was put at the interface by hand. The potentials have no explicit long-range electrostatics. PET-MAD's energies favour large dipoles more than r²SCAN's do, so it probably exaggerates differences between layers. The slab's free faces can set its gap. The melt's height is fixed by an assumed volume for each oxide, which the added thickness mostly repeats.", "note": "This is one small glass. Its step scatters from glass to glass by 0.6 to 1.2 V, depending on the layer, so only the mean of many is a prediction. A state's shares are as the DFT code divides it among the atoms, and another division would give other shares.", "zero_of_the_shifts": "The blank only adds HfO₂ to HfO₂, which should shift nothing, yet its vacuum step lies 0.21 ± 0.05 V from that of the stack with no layer, for an unknown cause. So the zero of these shifts is unsure by about that much, and those from the blank were mostly more negative than the measured ones. This layer's mean shift is negative from the blank and positive from the stack with no layer, so the calculation doesn't show which way it moves a threshold.", "r2SCAN": {"vacuum_step_hafnia_less_silica_eV": -1.136, "slab_gap_eV": 2.716, "highest_filled_state_shares": {"O": 0.95, "Si": 0.0, "Hf": 0.04, "Mo": 0.0}, "lowest_empty_state_shares": {"O": 0.36, "Si": 0.0, "Hf": 0.05, "Mo": 0.59}, "threshold_shift_V": -0.135, "largest_force_left_eV_per_angstrom": 0.835, "dopants": {"Mo": {"effective_coordination_number": 3.98, "oxygen_bond_angstrom": 1.797, "share_of_its_oxygens_on_Si": 0.28, "share_of_its_oxygens_on_Hf": 0.5}}, "Si_O_Si_bridges": 44, "oxygens_on_one_Si": 8, "O_O_bonds": 0}, "structure_from_the_learned_potentials": {"cell_angstrom": [10.5, 10.5, 29.0], "elements": "O O Si Si O O O O O Si O O O Si Si Si O O Si O Si O O Si O Si O Si O O O O O O O Si Si O Si O Si Si Si O O O Si Si O Si O O O O Si O O Si O O O O O O Si O O O O O Si O Hf O O O O Hf Hf Hf O O O O O Hf O Hf O Hf O O O O Hf Hf O O Hf O O O Hf Hf Hf O O O O Hf O O Hf O O Hf Hf O O O O O O O O Hf O Hf O O O O Hf O O O Hf Hf O Hf O O Hf O Mo Mo O O O O O O Mo O O O O Mo O O", "tags": "0101110001010011111010110011101101100000001000010100000110111011010100112212122211112121211122221212111212221122211211221221111211121221222112121111111111111111", "positions_angstrom": [[4.548, 9.423, 6.466], [9.897, 3.541, 9.489], [1.286, 8.733, 9.075], [0.742, 2.696, 9.856], [2.012, 1.01, 13.503], [4.455, 10.128, 10.142], [8.358, 1.677, 8.636], [8.595, 7.397, 7.93], [8.01, 4.345, 7.742], [3.835, 6.265, 10.386], [7.079, 8.586, 5.977], [0.68, 1.969, 11.308], [4.397, 6.359, 8.853], [4.321, 5.8, 7.357], [5.404, 8.856, 10.669], [6.951, 8.277, 13.283], [8.989, 8.855, 10.298], [7.962, 9.419, 13.91], [8.554, 5.93, 11.766], [0.946, 1.65, 8.618], [8.049, 7.758, 9.469], [2.76, 8.645, 8.388], [6.043, 1.484, 9.892], [1.288, 2.271, 12.8], [8.089, 6.135, 5.75], [7.242, 4.876, 6.397], [6.526, 8.355, 9.58], [4.427, 1.274, 9.823], [6.202, 9.088, 12.071], [6.336, 0.711, 5.494], [4.456, 7.589, 11.045], [2.257, 6.326, 10.799], [6.229, 2.314, 7.534], [5.645, 4.021, 15.016], [10.482, 2.66, 13.732], [0.662, 1.818, 7.008], [0.393, 9.435, 6.401], [3.767, 2.085, 8.468], [6.037, 2.273, 5.936], [2.039, 2.406, 6.432], [8.977, 3.139, 8.205], [6.831, 1.205, 8.534], [2.912, 0.554, 14.803], [0.237, 0.528, 6.102], [6.647, 10.227, 7.913], [4.456, 2.57, 5.795], [3.451, 2.866, 7.051], [10.277, 9.269, 11.25], [1.895, 8.942, 5.959], [0.703, 6.713, 10.829], [9.952, 2.892, 6.923], [6.951, 3.549, 5.425], [3.434, 4.455, 7.333], [9.718, 8.455, 5.807], [8.378, 7.651, 6.342], [3.8, 2.102, 11.052], [2.009, 3.712, 9.978], [3.227, 8.516, 6.814], [9.934, 10.389, 12.355], [10.142, 5.624, 11.392], [8.01, 1.87, 13.664], [3.613, 6.975, 6.486], [2.334, 3.516, 12.598], [4.205, 4.789, 11.003], [6.135, 9.835, 6.416], [7.983, 6.332, 10.292], [0.512, 7.299, 9.252], [0.349, 7.9, 11.91], [0.296, 9.447, 8.014], [5.799, 5.492, 6.791], [3.127, 3.584, 11.17], [1.104, 9.684, 10.371], [1.44, 0.179, 22.046], [5.274, 8.933, 21.566], [6.321, 8.559, 17.777], [0.071, 0.182, 23.518], [1.103, 7.12, 19.93], [9.277, 1.928, 23.146], [1.439, 7.179, 22.044], [9.277, 8.927, 23.148], [10.068, 5.256, 14.428], [4.047, 1.787, 14.968], [3.865, 0.28, 19.757], [8.55, 1.86, 17.916], [5.32, 7.182, 23.524], [7.705, 7.112, 18.365], [8.131, 0.178, 23.574], [5.178, 5.313, 19.505], [2.551, 1.929, 21.762], [10.295, 5.469, 19.456], [3.919, 3.571, 19.806], [4.082, 9.687, 17.534], [0.072, 7.181, 23.519], [8.131, 3.679, 23.573], [4.024, 8.927, 23.15], [6.688, 7.179, 22.051], [3.294, 4.081, 16.387], [0.024, 5.434, 21.561], [5.296, 9.22, 15.926], [7.799, 1.929, 21.762], [5.929, 2.748, 17.483], [9.152, 0.071, 19.578], [7.79, 3.799, 17.996], [1.439, 3.679, 22.045], [4.999, 9.11, 19.333], [8.131, 7.178, 23.575], [5.32, 0.18, 23.523], [7.8, 5.43, 21.761], [3.909, 9.816, 14.614], [5.029, 1.943, 19.387], [7.802, 8.928, 21.762], [5.32, 3.68, 23.525], [4.023, 5.428, 23.151], [3.604, 1.988, 17.868], [1.172, 3.848, 19.945], [4.024, 1.927, 23.151], [7.767, 10.474, 17.897], [6.302, 7.15, 19.928], [0.025, 8.933, 21.562], [5.273, 5.433, 21.567], [3.613, 7.688, 19.338], [0.071, 3.68, 23.517], [2.879, 3.68, 23.573], [6.449, 0.252, 19.498], [8.174, 4.563, 12.632], [10.126, 1.856, 19.436], [6.485, 3.64, 19.835], [6.689, 0.178, 22.051], [6.647, 0.106, 16.215], [9.158, 3.693, 19.544], [8.931, 5.534, 17.849], [2.879, 0.178, 23.573], [2.383, 0.292, 18.093], [0.024, 1.934, 21.56], [2.553, 8.929, 21.758], [1.138, 0.132, 19.847], [9.276, 5.428, 23.147], [6.688, 3.679, 22.051], [5.273, 1.934, 21.567], [2.443, 3.685, 18.366], [1.371, 8.774, 18.021], [2.878, 7.178, 23.572], [10.334, 8.886, 19.446], [2.552, 5.429, 21.76], [4.705, 3.085, 16.044], [8.943, 0.425, 13.88], [3.499, 5.494, 18.474], [3.096, 7.328, 16.574], [9.699, 0.457, 15.388], [1.179, 5.578, 17.869], [8.908, 8.768, 17.828], [9.083, 7.174, 19.831], [2.365, 7.087, 18.081], [6.428, 5.463, 17.935], [1.073, 2.057, 18.089], [2.028, 0.428, 16.116], [6.055, 7.906, 14.551], [9.104, 3.92, 14.163], [7.961, 7.114, 12.729], [8.345, 3.722, 15.731]]}, "structure_after_r2SCAN": {"cell_angstrom": [10.5, 10.5, 29.0], "elements": "O O Si Si O O O O O Si O O O Si Si Si O O Si O Si O O Si O Si O Si O O O O O O O Si Si O Si O Si Si Si O O O Si Si O Si O O O O Si O O Si O O O O O O Si O O O O O Si O Hf O O O O Hf Hf Hf O O O O O Hf O Hf O Hf O O O O Hf Hf O O Hf O O O Hf Hf Hf O O O O Hf O O Hf O O Hf Hf O O O O O O O O Hf O Hf O O O O Hf O O O Hf Hf O Hf O O Hf O Mo Mo O O O O O O Mo O O O O Mo O O", "tags": "0101110001010011111010110011101101100000001000010100000110111011010100112212122211112121211122221212111212221122211211221221111211121221222112121111111111111111", "positions_angstrom": [[4.548, 9.423, 6.466], [9.904, 3.604, 9.437], [1.286, 8.733, 9.075], [0.725, 2.739, 9.802], [2.062, 0.908, 13.009], [4.507, 10.116, 10.144], [8.358, 1.677, 8.636], [8.595, 7.397, 7.93], [8.01, 4.345, 7.742], [3.859, 6.262, 10.392], [7.079, 8.586, 5.977], [0.521, 2.015, 11.221], [4.397, 6.359, 8.853], [4.321, 5.8, 7.357], [5.449, 8.828, 10.645], [7.062, 7.972, 13.092], [8.951, 8.759, 10.362], [8.301, 8.819, 13.751], [8.563, 5.656, 11.492], [0.946, 1.65, 8.618], [8.046, 7.71, 9.448], [2.76, 8.645, 8.388], [6.049, 1.502, 9.89], [1.237, 2.23, 12.653], [8.089, 6.135, 5.75], [7.242, 4.876, 6.397], [6.519, 8.294, 9.522], [4.44, 1.269, 9.816], [6.371, 8.998, 11.996], [6.336, 0.711, 5.494], [4.5, 7.575, 11.059], [2.284, 6.347, 10.781], [6.229, 2.314, 7.534], [5.581, 4.004, 14.196], [10.543, 2.556, 13.721], [0.662, 1.818, 7.008], [0.393, 9.435, 6.401], [3.767, 2.085, 8.468], [6.037, 2.273, 5.936], [2.039, 2.406, 6.432], [8.977, 3.139, 8.205], [6.831, 1.205, 8.534], [3.017, 0.44, 14.226], [0.237, 0.528, 6.102], [6.647, 10.227, 7.913], [4.456, 2.57, 5.795], [3.451, 2.866, 7.051], [10.24, 9.214, 11.315], [1.895, 8.942, 5.959], [0.722, 6.696, 10.802], [9.952, 2.892, 6.923], [6.951, 3.549, 5.425], [3.434, 4.455, 7.333], [9.718, 8.455, 5.807], [8.378, 7.651, 6.342], [3.803, 2.098, 11.032], [2.018, 3.713, 9.935], [3.227, 8.516, 6.814], [9.874, 10.31, 12.448], [10.186, 5.547, 11.245], [7.994, 1.63, 13.391], [3.613, 6.975, 6.486], [2.274, 3.498, 12.524], [4.207, 4.776, 10.991], [6.135, 9.835, 6.416], [7.992, 6.193, 10.08], [0.512, 7.299, 9.252], [0.336, 7.827, 11.923], [0.296, 9.447, 8.014], [5.799, 5.492, 6.791], [3.124, 3.576, 11.135], [1.048, 9.648, 10.396], [1.521, 0.31, 21.32], [5.356, 9.064, 20.841], [6.533, 8.821, 17.096], [0.152, 0.314, 22.793], [1.244, 7.205, 19.2], [9.358, 2.06, 22.42], [1.52, 7.31, 21.319], [9.358, 9.058, 22.423], [9.956, 5.16, 14.045], [4.241, 1.586, 14.416], [3.968, 0.355, 19.077], [8.546, 2.001, 17.35], [5.401, 7.313, 22.799], [7.823, 7.234, 17.667], [8.212, 0.31, 22.848], [5.144, 5.562, 18.755], [2.632, 2.06, 21.036], [10.376, 5.564, 18.743], [3.985, 3.732, 19.05], [4.212, 9.744, 16.867], [0.153, 7.313, 22.793], [8.212, 3.811, 22.847], [4.105, 9.059, 22.424], [6.769, 7.31, 21.325], [3.226, 3.968, 15.566], [0.105, 5.566, 20.836], [5.388, 9.315, 15.278], [7.88, 2.06, 21.036], [5.947, 2.869, 16.767], [9.255, 0.147, 18.819], [7.793, 3.927, 17.409], [1.52, 3.81, 21.319], [5.146, 9.222, 18.655], [8.212, 7.309, 22.85], [5.401, 0.312, 22.797], [7.881, 5.561, 21.036], [3.956, 9.674, 13.945], [5.113, 2.084, 18.698], [7.883, 9.06, 21.037], [5.401, 3.812, 22.799], [4.104, 5.56, 22.425], [3.666, 2.054, 17.204], [1.253, 3.961, 19.199], [4.105, 2.059, 22.426], [7.979, 10.561, 17.162], [6.429, 7.34, 19.214], [0.106, 9.065, 20.836], [5.354, 5.565, 20.842], [3.897, 7.578, 18.584], [0.152, 3.812, 22.791], [2.96, 3.811, 22.847], [6.542, 0.387, 18.773], [8.245, 4.175, 12.16], [10.187, 1.991, 18.734], [6.53, 3.776, 19.139], [6.77, 0.309, 21.325], [6.934, 0.126, 15.246], [9.237, 3.829, 18.9], [8.992, 5.622, 17.164], [2.96, 0.31, 22.848], [2.468, 0.379, 17.474], [0.105, 2.065, 20.834], [2.634, 9.061, 21.033], [1.207, 0.265, 19.163], [9.357, 5.56, 22.421], [6.769, 3.811, 21.325], [5.354, 2.066, 20.841], [2.513, 3.754, 17.616], [1.561, 8.876, 17.41], [2.959, 7.31, 22.846], [10.459, 8.968, 18.734], [2.633, 5.561, 21.034], [4.729, 3.09, 15.317], [8.687, 0.162, 13.943], [3.593, 5.528, 17.526], [3.055, 7.455, 15.81], [9.526, 0.41, 15.425], [1.237, 5.712, 17.12], [9.088, 8.821, 17.12], [9.199, 7.278, 19.128], [2.465, 7.135, 17.349], [6.47, 5.633, 17.271], [1.124, 2.141, 17.373], [2.11, 0.37, 15.52], [6.036, 7.714, 14.309], [9.09, 3.752, 13.804], [7.82, 6.653, 12.542], [8.159, 3.682, 15.278]]}, "run_times": ["melt and quench of 2 cells with the learned potential PET-MAD, 64 runs (160 atoms): 2,015 to 5,347 s each on 4 vCPUs (AMD EPYC, Intel Xeon).", "r²SCAN relaxation, 128 runs (160 atoms): 120 to 696 s each on 16 vCPUs (AMD EPYC, Intel Xeon).", "HSE06 single point, 4 runs (160 atoms): 704 to 788 s each on 16 vCPUs (AMD EPYC, Intel Xeon)."]}